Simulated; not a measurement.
{"material": "Hf0.5Zr0.5O2 with Sr on 9.38% of the cation sites and compensating vacancies on 4.69% of the O sites, stress-free", "series": ["Hf0.5Zr0.5O2 with n Sr on cation sites and n anion vacancies, in a cell of 32 formula units, stress-free: the number n changes", "Fluorite oxides with 3 Sr on cation sites and 3 anion vacancies, in a cell of 32 formula units, stress-free: the host changes", "Hf0.5Zr0.5O2 with 3 X on cation sites and 3 anion vacancies, in a cell of 32 formula units, stress-free: the element X changes"], "method": "Plane-wave PAW DFT in our DFT code, with static nuclei, in a neutral periodic cell of 32 formula units, Zr15Hf14Sr3O61. Structures were searched with the learned potential PET-MAD, which also proposed the steps, and relaxed on r²SCAN+rVV10's forces at the k-point (¼, ¼, ¼). Values in r²SCAN, PBEsol and LDA are each relaxed again in that functional, on its own lattice, and HSE06's are single points on the r²SCAN+rVV10 structures. Energies, gaps and charges are taken on four k-points that include Γ, after a search for lower electronic states, which also tries spin in the main method, and in the others if the gap is narrow. A gap is between the last filled and the first empty level there, a defect's included. The smooth cutoff is centred at 570 eV, or 510 eV in HSE06. The cell's edges are free and its angles held. The polar phase's long axis is a, its polar and spacer layers alternate along b, and its polar axis is c. Space groups are those of the pure oxides. The starting state was tested for a plateau by relaxing its atoms further, towards 0.001 eV/Å, and then its cell if they moved, and any fall of over 0.5 meV per formula unit was kept. The reversed states and any minimum on a route weren't tested so. The cations are in one fixed quasi-random arrangement. VASP 6.6.1 repeated the r²SCAN+rVV10 points at (¼, ¼, ¼) and 600 eV. Coordinations are Hoppe's effective ones, with their weighted bond lengths. The dopants' and vacancies' sites aren't searched again in the reversed state, so it can differ in energy. Uniform reversal is a climbing elastic band on which the rows of anions along c are held in step, as is the ions' net shift along a and b. The atoms are otherwise free. A barrier is its top over the starting state. That top wasn't tested for a second unstable direction, so a lower way may lie beside it. The polarisation is half the charge that a reversal moves along c, by Berry phases. Those phases, and the images' and the reversed state's energies, are at (¼, ¼, ¼). The steepest slope is the field along c at which the band's own path would run downhill throughout. Nothing is relaxed in a field, so it only estimates the intrinsic coercive field. Real films switch by nuclei and moving walls, at lower fields.", "known_errors": ["The checks against measurements give mean differences, for r²SCAN+rVV10 unless another method is named. Our marks were set beforehand. A value's is in brackets, and changes between compositions or stresses have to be within 50% of their size, with 80% going the right way.", "The polarisation by the tetragonal route, against spontaneous ones inferred from Y-doped HfO2 films: 12% off on 3 values (mark 20%). This met our marks.", "That polarisation, against √3 times the remanent one of (111) HfO2 films with Ce, Y or Zr: 2.1 times as large on 5 values (mark 20%); the changes are 46% off; 2 of 2 go the right way. This missed our marks. A remanent value counts only the part of a film that is polar and switches.", "The steepest slope of a uniform reversal's energy against its polarisation, on the route where it's least, against the coercive fields along c of (111) HfO2 films with Ce, Y or Zr: 7.7 times as large on 5 values (mark 50%). This missed our marks. Films switch by nuclei and moving walls.", "Barriers have no measured values. Other dopants weren't checked, nor the effects of vacancies or strain.", "VASP's r²SCAN+rVV10 differs by 4% on 22 barriers (of 74 meV per formula unit on average).", "In undoped crystals, on 24 barriers (of 106 meV per formula unit on average), the differences from the RPA are 5% for r²SCAN+rVV10, 7% for r²SCAN, 5% for PBEsol, 9% for LDA and 12% for HSE06.", "The free path is searched twice, the second time harder, and the lower sound one is kept. ", "Our DFT code warns that the Berry phases' mesh is coarse, but 2×2×4 k-points changed 15 polarisations by 0.3% at most.", "Another quasi-random arrangement of the dopants changed 48 uniform barriers by 11% on average, and 37 meV per formula unit at most."], "starting_state": {"r²SCAN+rVV10": {"a_b_c_A": [5.269, 5.092, 5.147], "volume_per_cation_site_A3": 34.53, "by_element": {"Sr": {"coordination": 6.7, "bond_A": 2.468, "bader_charge_e": 1.6}, "Hf": {"coordination": 6.3, "bond_A": 2.116, "bader_charge_e": 2.71}, "Zr": {"coordination": 6.3, "bond_A": 2.135, "bader_charge_e": 2.67}, "O": {"coordination": 3.2, "bond_A": 2.134, "bader_charge_e": -1.36}}, "mean_anion_shifts_from_fluorite_A": {"tetragonal_along_a": 0.316, "polar_along_c": 0.231, "antipolar_along_c": 0.247}}, "gap_eV": {"r²SCAN+rVV10": 4.07, "HSE06": 5.17}}, "uniform_reversal": {"by the tetragonal structure": {"motion": "The threefold oxygens go back through their fluorite sites, and the same layers end polar.", "no_band_to_a_reversed_state": "In r²SCAN+rVV10 the reversed state relaxed to a structure nearer to the cubic phase. It ended 0.40 Å rms from the pure cubic phase, with 7 atoms over 0.7 Å from its sites, and 26% of the way to the polar phase.", "r²SCAN+rVV10": {"tetragonal_minimum": "a distorted one, in which only 17% of the Hf and Zr that could have eight bonds keep them", "anions'_mean_travel_against_the_cations_A": 0.198, "effective_charge_of_an_anion_over_that_travel_e": -1.95, "images": {"charge_switched_uC_per_cm2": [0.0, 5.7, 13.6, 19.1, 26.9, 32.2, 34.2], "energy_meV_per_formula_unit": [0.0, 11.1, 19.3, 22.1, 6.8, -18.0, -30.9], "largest_force_left_eV_per_A": 0.05}}, "top": {"r²SCAN+rVV10": {"a_b_c_A": [5.233, 5.133, 5.139], "volume_per_cation_site_A3": 34.51, "by_element": {"Sr": {"coordination": 6.9, "bond_A": 2.477, "bader_charge_e": 1.6}, "Hf": {"coordination": 6.2, "bond_A": 2.115, "bader_charge_e": 2.72}, "Zr": {"coordination": 6.2, "bond_A": 2.129, "bader_charge_e": 2.68}, "O": {"coordination": 3.1, "bond_A": 2.131, "bader_charge_e": -1.36}}, "mean_anion_shifts_from_fluorite_A": {"tetragonal_along_a": 0.247, "polar_along_c": 0.115, "antipolar_along_c": 0.141}}, "gap_eV": {"r²SCAN+rVV10": 4.24, "HSE06": 5.36}}}, "with the layers changing roles": {"motion": "The spacer layers turn polar as the polar ones turn into spacers. Halfway is the Pbcn structure, or the tetragonal one where the antipolar shift vanishes.", "no_band_to_a_reversed_state": "In r²SCAN+rVV10 the reversed state relaxed to a structure nearer to the cubic phase. It ended 0.46 Å rms from the pure cubic phase, with 12 atoms over 0.7 Å from its sites, and 23% of the way to the polar phase."}, "across the cation planes": {"motion": "The threefold oxygens go on through a plane of cations, by the Pbcm structure. That moves charge the opposite way to the other two routes.", "no_band_to_a_reversed_state": "In r²SCAN+rVV10 the reversed state relaxed to a structure nearer to the tetragonal phase. It ended 0.37 Å rms from the pure tetragonal phase, with 4 atoms over 0.7 Å from its sites, and 32% of the way to the polar phase."}}, "run_times": ["tighter r²SCAN+rVV10 relaxations of the phases in our DFT code, 12 runs (93 atoms): 55 to 445 s each on 8 vCPUs (AMD EPYC, Intel Xeon).", "one route's r²SCAN+rVV10 relaxations and elastic bands in our DFT code, with starts and steps from PET-MAD, 2 runs (93 atoms): 884 to 1,033 s each on 8 vCPUs (AMD EPYC).", "one route's r²SCAN+rVV10 relaxations and elastic bands in our DFT code, with starts and steps from PET-MAD (93 atoms): 591 s on 4 vCPUs (AMD EPYC).", "r²SCAN+rVV10 single points in our DFT code, with a search for lower electronic states and Bader charges (93 atoms): 502 s on 16 vCPUs (AMD EPYC).", "the phases, bands and saddle relaxed again in r²SCAN, in our DFT code, with steps from PET-MAD (93 atoms): 250 s on 8 vCPUs (AMD EPYC).", "tighter r²SCAN relaxations of the phases in our DFT code (93 atoms): 464 s on 8 vCPUs (Intel Xeon).", "r²SCAN single points in our DFT code, with a search for lower electronic states (93 atoms): 164 s on 16 vCPUs (AMD EPYC).", "the phases, bands and saddle relaxed again in PBEsol, in our DFT code, with steps from PET-MAD (93 atoms): 177 s on 8 vCPUs (AMD EPYC).", "tighter PBEsol relaxations of the phases in our DFT code (93 atoms): 197 s on 8 vCPUs (Intel Xeon).", "PBEsol single points in our DFT code, with a search for lower electronic states (93 atoms): 62 s on 16 vCPUs (AMD EPYC).", "the phases, bands and saddle relaxed again in LDA, in our DFT code, with steps from PET-MAD (93 atoms): 186 s on 8 vCPUs (AMD EPYC).", "tighter LDA relaxations of the phases in our DFT code (93 atoms): 326 s on 8 vCPUs (Intel Xeon).", "LDA single points in our DFT code, with a search for lower electronic states (93 atoms): 35 s on 16 vCPUs (AMD EPYC).", "HSE06 single points in our DFT code, with a search for lower electronic states (93 atoms): 45 s on one H200.", "r²SCAN+rVV10 single points in our DFT code, with a search for lower electronic states and Berry phases (93 atoms): 194 s on 16 vCPUs (AMD EPYC).", "r²SCAN+rVV10 single points in our DFT code, with a search for lower electronic states, 2 runs (93 atoms): 84 to 86 s each on 16 vCPUs (AMD EPYC)."]}